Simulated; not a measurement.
{"subject": "Diffusion of one Zr adatom on bare GaN(10-10)", "series": ["Adatoms on bare GaN(10-10), in which the adatom changes", "Zr adatoms on bare faces of compounds and semiconductors, in which the substrate changes"], "substrate": "The cell has Ga₄₈N₄₈ and one adatom, in 10.85 × 10.35 Å at 118°, and is 24.6 Å high. The slab was cut from the bulk crystal, with 4 bilayers and a bare, relaxed back. The lowest 2 are held. Its lattice constants are r²SCAN+rVV10's. The clean slab was relaxed in each semilocal method, also from one random shake, which found nothing lower by over 0.02 eV.", "method": {"r²SCAN+rVV10": "Plane-wave PAW in the DFT code, with a cutoff of 510 eV (the middle of a smooth one), 2 × 2 k-points centred on Γ, Gaussian smearing of 0.01 eV extrapolated to zero, and a dipole correction. Spin is collinear, with a free moment. Each site and saddle is converged to 0.03 eV/Å on DFT's own forces, and each saddle's DFT curvature along its path is negative or nearly zero, unless a doubt says otherwise. Forces had an SCF tolerance of 1e-6 eV an atom, which is looser than the default. Each energy had the default, and the program's search for lower electronic states.", "rev-vdW-DF2": "Converged in the same way in the same cell, with a cutoff of 510 eV. Its points began at r²SCAN+rVV10's, and it had no search of its own for other sites or paths.", "PBEsol": "Converged in the same way in the same cell, with a cutoff of 510 eV. Its points began at r²SCAN+rVV10's, and it had no search of its own for other sites or paths.", "HSE06+D3(BJ)": "Single points on r²SCAN+rVV10's structures, at 510 eV, with the search for lower electronic states. D3 has its published weights, under which its coefficients can jump along a path, so the barriers are HSE06's without it. Only each route's highest saddle was repeated.", "search": "The learned potential PET-MAD-S v1.6.0 and then PET-OMat-S v1.0.0, corrected to this case's 60 r²SCAN+rVV10 points, proposed the structures. From 18 unlike places it found 4 sites and traced 8 paths between sites. Exchange with the surface's atoms isn't covered. Every energy here is DFT's, but which sites a saddle joins, and the stability of each point in other directions, rest on that corrected potential. Routes that stop at a minimum beneath the surface weren't sought.", "left_out": "The energies have no zero-point or thermal part, and no spin–orbit coupling. The cell is neutral, and the surface has no defects but those named."}, "known_errors": ["Against 87 measured barriers on flat faces, mostly of metals, r²SCAN+rVV10's median error is 26% (0.08 eV), more often too high than too low, which misses our mark of 20%. Between cases that share an adatom or a substrate and differ by over 0.1 eV, it has the right order in 169 of 186 pairs, with a mean error of 47% of the mean difference. The measurements have errors too, and those of different laboratories sometimes differ severalfold. Only 9 of them aren't on metals (Ge(001), Si(001), TiO2(110), graphene), and there the median error is 31% (0.09 eV), or 26% in PBEsol.", "Against 26 measured adsorption energies of metal atoms, nearly all on metals, r²SCAN+rVV10's median error is 26% (0.53 eV; always guessing the measured median gives 15%), and it binds too strongly in 21. That misses our mark of 10%.", "A harder search from other starts, begun on another potential, was made for 19 random cases of this sort (4 slower ones, on the less symmetric faces above all, had not ended, and may do worse). It changed 1 of 18 barriers by over 0.03 eV (+0.12 eV), and 3 more had a value in only one of the searches. Rearranged structures are only met by chance, and it met one over 0.1 eV below the usual search's lowest in 4 of those cases. In one its lowest site was 0.1 eV (3%) lower.", "Thicker or wider slabs of this sort weren't tried with an adatom."], "meanings": "An adsorption energy is from the clean slab and the free atom, and is negative where the atom binds. A barrier for hopping is the highest saddle on the lowest route that was found from the adatom's lowest site to a copy of it, less that site's energy. A structure counts as rearranged, and not as a site, if an atom of the slab has left its place, or if the adatom lies over 2 Å below where it would touch the slab from above (by covalent radii).", "doubts": ["Some of these results are doubtful; see the notes after them."], "energies_eV": {"barrier for hopping, in the easiest direction": {"r²SCAN+rVV10": 1.291, "rev-vdW-DF2": 1.619, "PBEsol": 1.703, "HSE06": 1.284}, "barrier for hopping, in any other direction": {"r²SCAN+rVV10": 3.511, "rev-vdW-DF2": 3.96, "PBEsol": 3.895, "HSE06": 3.584}, "adsorption energy": {"r²SCAN+rVV10": -5.425, "rev-vdW-DF2": -6.035, "PBEsol": -6.144, "HSE06+D3(BJ)": -5.579}, "adsorption energy in the rearranged structure": {"r²SCAN+rVV10": -7.209}}, "agreement_between_methods": ["The barrier for hopping spans 0.419 eV among these 4 methods, or 28% of their mean size.", "The adsorption energy spans 0.719 eV among these 4 methods, or 12% of their mean size.", "They agree on the sign of each energy that more than one of them gives."], "rates_per_second": {"about": "At 25, 100, 250 and 400 °C, for crossing one copy of that saddle from the site that its barrier counts from, by transition-state theory with no tunnelling or recrossing. Every method takes r²SCAN+rVV10's prefactors, which treat the adatom alone, on a held slab, as a quantum harmonic oscillator. The prefactors haven't been checked against measurements, and an error of 0.1 eV in a barrier changes a rate 49-fold at 25 °C and 5.6-fold at 400 °C.", "hopping, in the easiest direction": {"prefactor": "1.0e13, 1.0e13, 1.0e13, 1.0e13 (from vibrations of 5.3, 6.9 and 8.1 THz at the site, and 3.2 and 9.3 THz across the saddle)", "r²SCAN+rVV10": "1.6e-9, 3.8e-5, 3.7e0, 2.2e3", "rev-vdW-DF2": "4.5e-15, 1.4e-9, 2.6e-3, 7.6e0", "PBEsol": "1.7e-16, 1.0e-10, 4.0e-4, 1.8e0", "HSE06": "2.1e-9, 4.7e-5, 4.3e0, 2.4e3", "fastest_over_slowest": "1.2e7, 4.6e5, 1.1e4, 1.4e3"}, "hopping, in any other direction": {"prefactor": "1.5e13, 1.4e13, 1.4e13, 1.4e13 (from vibrations of 5.3, 6.9 and 8.1 THz at the site, and 4.4 and 5.0 THz across the saddle)", "r²SCAN+rVV10": "6.6e-47, 5.4e-35, 2.1e-21, 7.0e-14", "rev-vdW-DF2": "1.7e-54, 4.7e-41, 9.8e-26, 3.1e-17", "PBEsol": "2.1e-53, 3.5e-40, 4.1e-25, 9.4e-17", "HSE06": "3.9e-48, 5.6e-36, 4.1e-22, 2.0e-14", "fastest_over_slowest": "3.9e7, 1.2e6, 2.1e4, 2.3e3"}}, "routes_in_r²SCAN+rVV10": {"barrier for hopping, in the easiest direction": "The route runs along [1-210]. On the corrected potential the route has 3 moves, of 0.8, 2.4 and 0.8 Å, and advances by (2.8, 1.5) Å.", "barrier for hopping, in any other direction": "The route runs across [1-210]. On the corrected potential the route has 4 moves, of 3.2, 0.7, 0.8 and 0.8 Å, and advances by (2.5, -4.6) Å."}, "sites_and_saddles_in_r²SCAN+rVV10": {"lowest site": {"nearest_neighbours_A": "2 N at 2.00, 2 Ga at 2.67, 1 Ga at 2.68", "height_over_the_clean_slab's_outermost_atom_A": 1.37, "most_displaced_atom_of_the_slab": "Ga, by 0.71 Å", "adatom's_Bader_charge_e": 1.82, "adatom's_Hirshfeld_moment_muB": 0.0, "highest_filled_and_lowest_empty_level_at_the_sampled_k_points_from_the_vacuum_eV": {"r²SCAN+rVV10": [-3.69, -2.86], "HSE06+D3(BJ)": [-3.84, -2.62]}, "atoms_around_the_adatom_A": "Zr 0.00 0.00 0.00; N 0.99 1.21 -1.25; N -1.55 -0.17 -1.25; Ga 2.27 -0.87 -1.10; Ga -0.51 -2.38 -1.10; Ga -0.56 1.02 -2.42; N 1.04 -1.92 -2.29; N -1.47 2.70 -2.34; Ga -3.22 -0.61 -2.14; Ga 2.27 2.37 -2.14; N -0.20 0.37 -4.15"}, "saddle of the hop in the easiest direction": {"energy_over_the_lowest_site_eV": 1.291, "nearest_neighbours_A": "1 N at 1.86", "height_over_the_clean_slab's_outermost_atom_A": 1.69, "most_displaced_atom_of_the_slab": "Ga, by 0.66 Å", "adatom's_Bader_charge_e": 1.22, "adatom's_Hirshfeld_moment_muB": 1.24, "cell's_moment_muB": 2.0, "highest_filled_and_lowest_empty_level_at_the_sampled_k_points_from_the_vacuum_eV": {"r²SCAN+rVV10": [-3.62, -2.86], "HSE06+D3(BJ)": [-3.71, -2.51]}, "adatom's_rough_share_of_the_motion_along_the_path": 0.94, "atoms_around_the_adatom_A": "Zr 0.00 0.00 0.00; N 0.03 -0.06 -1.85; Ga 1.12 -2.06 -1.40; Ga -1.70 -0.38 -2.65; Ga 1.24 1.22 -2.65; Ga -1.47 2.71 -1.67; N -2.66 -1.66 -1.65; N 2.84 1.32 -1.65; N 0.26 2.87 -2.61; N -2.55 1.35 -2.61; N -0.02 -3.20 -2.57; N 2.70 -1.73 -2.57; Ga 3.71 -0.27 -1.94; Ga -1.79 -3.26 -1.94"}, "saddle of the hop in another direction": {"energy_over_the_lowest_site_eV": 3.511, "nearest_neighbours_A": "1 N at 2.51, 1 Ga at 2.55, 1 Ga at 2.59", "height_over_the_clean_slab's_outermost_atom_A": 1.64, "most_displaced_atom_of_the_slab": "Ga, by 0.45 Å", "adatom's_Bader_charge_e": 1.02, "adatom's_Hirshfeld_moment_muB": 1.67, "cell's_moment_muB": 2.0, "highest_filled_and_lowest_empty_level_at_the_sampled_k_points_from_the_vacuum_eV": {"r²SCAN+rVV10": [-3.68, -2.96], "HSE06+D3(BJ)": [-4.01, -2.52]}, "adatom's_rough_share_of_the_motion_along_the_path": 0.88, "atoms_around_the_adatom_A": "Zr 0.00 0.00 0.00; N -0.04 -0.44 -2.47; Ga -1.98 -0.63 -1.48; Ga 1.12 1.04 -2.09; N 0.11 2.50 -1.56; N -2.72 1.10 -1.62; Ga 0.86 -2.15 -2.47; N 2.53 -1.90 -1.59; Ga -1.59 2.33 -2.43; N -0.21 -3.47 -1.63; N 2.88 1.10 -2.64"}, "other site 1": {"energy_over_the_lowest_site_eV": 0.414, "nearest_neighbours_A": "1 N at 1.88, 1 N at 2.17, 1 Ga at 2.62", "height_over_the_clean_slab's_outermost_atom_A": 1.33, "most_displaced_atom_of_the_slab": "Ga, by 0.62 Å", "adatom's_Bader_charge_e": 1.61, "adatom's_Hirshfeld_moment_muB": 0.0, "highest_filled_and_lowest_empty_level_at_the_sampled_k_points_from_the_vacuum_eV": {"r²SCAN+rVV10": [-3.97, -3.13]}, "atoms_around_the_adatom_A": "Zr 0.00 0.00 0.00; N -0.88 -0.70 -1.51; N 1.71 0.63 -1.18; Ga 0.20 0.62 -2.54; Ga 0.11 -2.61 -1.02; Ga -2.34 2.00 -1.02; Ga 2.71 -0.97 -1.58; N -0.70 2.25 -2.30; Ga -2.66 -1.02 -2.21; N 1.70 -2.39 -2.23; Ga 0.26 3.70 -1.59; Ga 2.98 2.01 -2.08; N -3.51 0.70 -2.18"}, "rearranged structure": {"energy_over_the_lowest_site_eV": -1.785, "nearest_neighbours_A": "1 N at 1.95, 1 N at 1.98, 1 N at 2.14", "height_over_the_clean_slab's_outermost_atom_A": 0.25, "most_displaced_atom_of_the_slab": "Ga, by 4.66 Å, with its neighbours 1 N at 2.10, 1 Ga at 2.94 Å", "adatom's_Bader_charge_e": 2.15, "adatom's_Hirshfeld_moment_muB": 0.0, "highest_filled_and_lowest_empty_level_at_the_sampled_k_points_from_the_vacuum_eV": {"r²SCAN+rVV10": [-4.36, -3.67]}, "atoms_around_the_adatom_A": "Zr 0.00 0.00 0.00; N -1.03 1.62 -0.32; N 1.50 0.23 -1.26; N -1.29 -1.30 -1.10; N 1.32 -2.69 -0.24; Ga 2.56 1.60 0.09; Ga 2.45 -1.45 -1.17; Ga 0.03 3.02 -1.07; Ga -0.38 -3.02 -1.08; Ga -2.78 1.54 -1.06; Ga 1.19 0.85 -3.04; Ga -3.09 -1.34 -0.52; Ga -1.57 -0.68 -2.99; N 1.67 3.25 -0.24; N -3.92 0.25 -0.25; N 0.25 2.54 -3.00; N 0.11 -0.51 -3.91; N -2.53 1.01 -2.97; Ga 3.77 -0.55 1.70"}}, "clean_surface": {"band_edges_on_a_Γ_centred_2x2_mesh_from_the_vacuum_eV": {"r²SCAN+rVV10": [-5.87, -3.9], "HSE06+D3(BJ)": [-6.27, -3.46]}, "the_same_at_the_k_points_of_the_adatom's_runs,_which_can_miss_the_edges": {"r²SCAN+rVV10": [-5.87, -3.91], "HSE06+D3(BJ)": [-6.27, -3.46]}}, "free_atom": {"moment_muB": {"r²SCAN+rVV10": 4.0, "rev-vdW-DF2": 2.0, "PBEsol": 4.0, "HSE06+D3(BJ)": 4.0}, "note": "Each is that method's lowest state, while the real atom has 2 unpaired electrons (by ASE's table)."}, "notes_on_the_results": {"doubts": ["The search met a structure in which the atom has gone beneath the surface, or displaced or reacted with its atoms, and which is 1.78 eV lower in r²SCAN+rVV10. So any barriers are those of a metastable adatom, and the barrier to that structure, which wasn't calculated, may be lower.", "In r²SCAN+rVV10, rev-vdW-DF2, PBEsol and HSE06+D3(BJ) the spin differs between a site and its saddle. The barrier assumes that it changes freely, and a crossing of the two states elsewhere on the path could lie higher."]}, "run_times": ["r²SCAN+rVV10 relaxation of a clean slab (96 atoms): 100 s on 16 vCPUs (AMD EPYC).", "search for sites and paths on the learned potential PET-MAD-S v1.6.0 (97 atoms): 326 s on 8 vCPUs (Intel Xeon).", "r²SCAN+rVV10 single points that steer the search in the DFT code, 11 runs (97 atoms): 114 to 602 s each on 16 vCPUs (AMD EPYC, AMD EPYC 9755, Intel Xeon).", "search for sites and paths on the learned potential PET-OMat-S v1.0.0, corrected to the DFT points so far, 6 runs (97 atoms): 247 to 526 s each on 8 vCPUs (AMD EPYC).", "r²SCAN+rVV10 points that settle a minimum, and its search for lower states, in the DFT code, 3 runs (97 atoms): 517 to 1,776 s each on 16 vCPUs (AMD EPYC, Intel Xeon).", "r²SCAN+rVV10 points that settle a saddle, and its search for lower states, in the DFT code, 4 runs (97 atoms): 500 to 2,502 s each on 16 vCPUs (AMD EPYC, Intel Xeon).", "r²SCAN+rVV10 single point of a clean slab, with the search for lower states, in the DFT code (96 atoms): 75 s on 16 vCPUs (AMD EPYC).", "r²SCAN+rVV10 states of a free atom in the DFT code (1 atoms): 112 s on 8 vCPUs (AMD EPYC).", "r²SCAN+rVV10 single point of a clean slab, for its band edges, in the DFT code (96 atoms): 11 s on one H200.", "r²SCAN+rVV10 single points for the adatom's vibrations in the DFT code, 3 runs (97 atoms): 153 to 549 s each on 16 vCPUs (AMD EPYC 9755, Intel Xeon 6975P-C).", "rev-vdW-DF2 relaxation of a clean slab, 2 runs (96 atoms): 28 to 140 s each on 16 vCPUs (AMD EPYC).", "rev-vdW-DF2 single point of a clean slab, with the search for lower states, in the DFT code (96 atoms): 91 s on 16 vCPUs (AMD EPYC).", "rev-vdW-DF2 states of a free atom in the DFT code (1 atoms): 83 s on 8 vCPUs (AMD EPYC).", "rev-vdW-DF2 points that settle a minimum, and its search for lower states, in the DFT code (97 atoms): 278 s on 16 vCPUs (AMD EPYC).", "rev-vdW-DF2 points that settle a saddle, and its search for lower states, in the DFT code, 2 runs (97 atoms): 416 to 1,041 s each on 16 vCPUs (AMD EPYC, Intel Xeon).", "PBEsol relaxation of a clean slab, 2 runs (96 atoms): 22 to 100 s each on 16 vCPUs (AMD EPYC).", "PBEsol single point of a clean slab, with the search for lower states, in the DFT code (96 atoms): 62 s on 16 vCPUs (AMD EPYC).", "PBEsol states of a free atom in the DFT code (1 atoms): 55 s on 8 vCPUs (AMD EPYC).", "PBEsol points that settle a minimum, and its search for lower states, in the DFT code (97 atoms): 300 s on 16 vCPUs (Intel Xeon).", "PBEsol points that settle a saddle, and its search for lower states, in the DFT code, 2 runs (97 atoms): 329 to 674 s each on 16 vCPUs (AMD EPYC, Intel Xeon).", "HSE06+D3(BJ) single point of a clean slab, with the search for lower states, in the DFT code (96 atoms): 38 s on one H200.", "HSE06+D3(BJ) states of a free atom in the DFT code (1 atoms): 553 s on 8 vCPUs (Intel Xeon).", "HSE06+D3(BJ) single point of a clean slab, for its band edges, in the DFT code (96 atoms): 11 s on one H200.", "HSE06+D3(BJ) single points, with the search for lower states, in the DFT code (97 atoms): 145 s on one H100."]}